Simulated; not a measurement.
{"formula": "La3CuGa3", "space_group": "C2/m", "property": "plasma frequency and Fermi velocity", "method": {"name": "r²SCAN", "program": "The DFT code and BoltzTraP2 26.3.1", "known_error": "In our tests on 28 metals, its plasma frequencies missed the measured ones by 13% in the median and were mostly too high, most of all in the magnets Fe and FeSn, at 1.7 and 2.6 times the measured."}, "notes": ["BoltzTraP2 interpolated the bands from 3727 irreducible k-points. The sums over the Fermi surface are at 300 K, without spin–orbit coupling. The plasma frequency is Drude's, unscreened. All electrons are taken to have one mean free path λ, which isn't calculated. Correlations that make electrons heavier are left out."], "values": {"plasma_frequency_eV": 1.87, "rms_fermi_velocity_1e5_m_per_s": 2.53, "resistivity_times_mean_free_path_1e-16_ohm_m2": 38.9, "lowest_plasma_frequency_eV": 1.41, "highest_plasma_frequency_eV": 2.17, "resistivity_times_mean_free_path_along_best_axis_1e-16_ohm_m2": 29.0, "resistivity_times_mean_free_path_along_worst_axis_1e-16_ohm_m2": 61.4}, "structure": {"cell": {"a": 11.012, "b": 4.557, "c": 15.055, "beta": 110.23}, "sites": [["La", "4i", 0.0256, 0, 0.2671], ["La", "4i", 0.1798, 0, 0.5772], ["La", "4i", 0.3233, 0, 0.8901], ["Cu", "4i", 0.3764, 0, 0.1113], ["Ga", "4i", 0.0793, 0, 0.9546], ["Ga", "4i", 0.321, 0, 0.2689], ["Ga", "4i", 0.4706, 0, 0.5768]], "relaxed_in": "r²SCAN", "starting_structure": "a calculated one from the Alexandria database"}, "ground_state": {"method": "r²SCAN", "program": "dft", "energy_above_hull_meV_per_atom": 22, "magnetic_order": "none"}, "notes_on_the_results": {"notes": ["The plasma frequency is 2.17 eV at 7° from a, 1.94 along b and 1.41 at 7° from the normal to the ab plane, with a root mean square of 1.87. On their own k-mesh, these sums have 0.53 states per eV and atom at the Fermi level.", "The resistivity times λ is 29.0 × 10⁻¹⁶ Ω m² at 6° from a, 38.0 along b and 61.4 at 6° from the normal to the ab plane, with a harmonic mean of 38.9."]}, "run_times": {"this_property": ["r²SCAN single point with band energies, 11 runs (14 atoms, 144 k-points): from 18 s (bands at 64 k-points) to 2.1 min (bands at 1,256 k-points) on 16 vCPUs (AMD EPYC), summing to 14 min.", "BoltzTraP2, band interpolation and Boltzmann transport, 4 runs (14 atoms): from 3 s (9 bands, 64 irreducible k-points) to 11 s (10 bands, 1,256 irreducible k-points) on 4 vCPUs (AMD EPYC), summing to 22 s.", "BoltzTraP2, band interpolation and Boltzmann transport (14 atoms, 10 bands, 3,727 irreducible k-points): 55 s on 32 vCPUs (AMD EPYC).", "Together these used 4.3 vCPU-hours."]}}